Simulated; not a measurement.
{"formula": "PSe", "space_group": "P2_1/c", "property": "dielectric response", "method": {"name": "r²SCAN perturbation theory for the field, and r²SCAN+rVV10 finite displacements for the vibrations, at 0 K", "program": "dft", "known_error": "In our tests against measurements, in r²SCAN, electronic permittivities of main-group and closed-shell compounds were typically 4% too high (65 crystals), and static ones under 20 were 4% off (85, mostly measured at room temperature)."}, "notes": ["The indices and the reflectance, at normal incidence, hold well below the gap and above the vibrations, and the polarisability is by Clausius and Mossotti's relation. A single permittivity is a mean over directions, and the single index and the reflectance follow from the mean electronic permittivity. The principal indices are listed lowest first, and the birefringence is their spread.", "Tensors have x along a and y in the plane of a and b, and a Born tensor is that of the atom at its site's listed position, with a row for each direction of the field. An element's sites are numbered in the structure's order.", "The listed frequencies are harmonic, at Γ and transverse, with each degenerate set given once. Stability away from Γ wasn't calculated.", "The remaining notes are on the crystal's structure and ground state.", "The gap in r²SCAN+rVV10 is typically 20 to 30% too narrow, by our tests."], "caution": "The crystal's structure or ground state is in some doubt; see the notes after the results.", "structure": {"cell": {"a": 11.145, "b": 7.328, "c": 11.443, "beta": 115.52}, "sites": [["P", "4e", 0.17, 0.1941, 0.2413], ["P", "4e", 0.1747, 0.6295, 0.3061], ["P", "4e", 0.2648, 0.0062, 0.1565], ["P", "4e", 0.3271, 0.6922, 0.9467], ["Se", "4e", 0.1059, 0.7141, 0.6149], ["Se", "4e", 0.1945, 0.0521, 0.428], ["Se", "4e", 0.3274, 0.0801, 0.8069], ["Se", "4e", 0.4393, 0.6078, 0.8308]], "relaxed_in": "r²SCAN+rVV10", "starting_structure": "a calculated one from the Materials Project"}, "values": {"static_permittivity": 6.86, "electronic_permittivity": 6.17, "ionic_permittivity": 0.69, "refractive_index": 2.48, "principal_refractive_indices": [2.291, 2.314, 2.812], "birefringence": 0.52, "reflectance_below_the_gap": 0.181, "electronic_polarisability_Å3_per_formula_unit": 7.96, "static_permittivity_tensor": [[5.47, 0, -0.04], [0, 9.62, 0], [-0.04, 0, 5.49]], "electronic_permittivity_tensor": [[5.31, 0, -0.05], [0, 7.9, 0], [-0.05, 0, 5.29]], "born_charges_e": [{"site": "P1", "mean": 0.96, "tensor": [[0.33, 0.4, 0.22], [1.47, 2.26, -0.16], [0.02, -0.18, 0.28]]}, {"site": "P2", "mean": 0.91, "tensor": [[0.38, -0.2, -0.04], [-1.14, 1.98, -0.83], [-0.03, -0.52, 0.39]]}, {"site": "P3", "mean": 0.63, "tensor": [[0.51, -0.15, 0.14], [-0.28, 0.81, 0.29], [0.08, 0.11, 0.56]]}, {"site": "P4", "mean": 0.69, "tensor": [[0.46, 0.02, -0.07], [0.02, 1.12, -0.44], [0.05, -0.31, 0.5]]}, {"site": "Se1", "mean": -0.88, "tensor": [[-0.36, 0.09, 0.02], [0.17, -1.61, -0.34], [0.13, -0.06, -0.67]]}, {"site": "Se2", "mean": -0.77, "tensor": [[-0.44, 0.23, -0.07], [0.21, -1.47, 0.4], [-0.12, 0.05, -0.39]]}, {"site": "Se3", "mean": -1.02, "tensor": [[-0.71, -0.1, -0.14], [-0.18, -2.07, 0.62], [-0.06, -0.06, -0.28]]}, {"site": "Se4", "mean": -0.52, "tensor": [[-0.17, 0, -0.07], [-0.04, -1.0, -0.08], [-0.07, 0.02, -0.38]]}], "infrared_active_frequencies_cm-1": [32, 36, 47, 48, 52, 55, 60, 78, 81, 90, 94, 105, 108, 111, 112, 136, 138, 165, 169, 186, 187, 233, 235, 241, 241, 295, 297, 309, 312, 313, 317, 322, 325, 353, 353, 362, 364, 373, 377, 388, 389, 429, 430, 446, 446], "permittivity_that_each_adds": [0.0, 0.01, 0.01, 0.0, 0.0, 0.0, 0.0, 0.0, 0.01, 0.0, 0.0, 0.0, 0.0, 0.01, 0.0, 0.06, 0.01, 0.0, 0.0, 0.0, 0.0, 0.03, 0.01, 0.0, 0.0, 0.11, 0.01, 0.01, 0.07, 0.08, 0.0, 0.17, 0.0, 0.0, 0.0, 0.01, 0.01, 0.01, 0.0, 0.0, 0.01, 0.01, 0.0, 0.0, 0.0], "other_optical_frequencies_cm-1": [23, 32, 33, 38, 43, 43, 54, 54, 65, 65, 77, 81, 95, 97, 104, 107, 112, 114, 135, 136, 164, 167, 188, 188, 231, 234, 239, 239, 296, 298, 311, 311, 314, 318, 322, 323, 351, 353, 363, 365, 374, 376, 387, 388, 429, 430, 447, 447], "highest_polar_longitudinal_frequency_cm-1": 446}, "ground_state": {"method": "r²SCAN+rVV10", "program": "dft", "energy_above_hull_meV_per_atom": 0, "magnetic_order": "none"}, "notes_on_the_results": {"notes": ["Of the 0.69 that the ions add to the mean permittivity, 0.17 comes from the vibration at 322 cm⁻¹ (kinetic energy 75% P and 25% Se), 0.11 from that at 295 cm⁻¹ (66% P and 34% Se) and 0.08 from that at 313 cm⁻¹ (82% P and 18% Se). The polar vibrations' mean frequency, weighted by what each adds and taken over inverse squares, is 232 cm⁻¹. That leaves out those under 90 cm⁻¹, which together add only 0.03.", "The lowest optical vibration's kinetic energy is 75% Se and 25% P, and the highest one's 99% P.", "The structure's symmetry forbids piezoelectricity.", "The remaining notes are on the crystal's structure and ground state.", "Learned potentials relaxed some other structures of this formula and put them higher, and DFT didn't calculate them, so one may still be lower."]}, "run_times": {"this_property": ["r²SCAN+rVV10 finite-difference Γ-point phonons with their ground state (32 atoms, 24 k-points): 16 min on 16 vCPUs (Intel Xeon 6975P-C).", "r²SCAN DFPT permittivity and Born charges with their ground state (32 atoms, 24 k-points, further k-points of its own for the field's response): 85 s on 16 vCPUs (AMD EPYC).", "Together these used 4.7 vCPU-hours."]}}